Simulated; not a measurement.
{"formula": "NH4Au(SCN)2", "space_group": "C2/c", "property": "Mössbauer parameters", "of": {"nucleus": "197Au"}, "method": {"name": "r²SCAN+rVV10", "program": "dft", "known_error": "Those of linear gold(I) were 11 to 38% too small, and those of square-planar gold(III) up to 1.9 mm/s off, most of all where the measured one is near zero."}, "notes": ["Spin–orbit coupling is left out, which can move the gradients at and beside Au. In our tests it moved some heavy elements' by next to nothing, and Bi's in Bi₂Se₃ by over half.", "The remaining notes are on the crystal's structure and ground state.", "In a crystal of molecules, the gap in r²SCAN+rVV10 was typically 35 to 45% narrower than by G₀W₀ in our tests.", "With spin–orbit coupling a gap in r²SCAN+rVV10 is usually too narrow, so it needn't be nearer the real one than the gap without."], "values": {"sites": {"Au1": {"isomer_shift_mm_per_s": null, "quadrupole_splitting_mm_per_s": -4.77, "Vzz_1e21_V_per_m2": -44.9, "asymmetry": 0.08, "Vzz_axis": "along c (towards a neighbouring S)"}, "Au2": {"isomer_shift_mm_per_s": null, "quadrupole_splitting_mm_per_s": -4.78, "Vzz_1e21_V_per_m2": -44.3, "asymmetry": 0.33, "Vzz_axis": "towards a neighbouring S"}}}, "structure": {"cell": {"a": 12.832, "b": 6.212, "c": 17.639, "beta": 110.49}, "sites": [["Au", "4e", 0, 0.1783, 0.25], ["Au", "4e", 0, 0.6768, 0.25], ["C", "8f", 0.0128, 0.0479, 0.9123], ["C", "8f", 0.2317, 0.4511, 0.8636], ["N", "8f", 0.0135, 0.2246, 0.9355], ["N", "8f", 0.1712, 0.496, 0.5538], ["N", "8f", 0.235, 0.0395, 0.5741], ["H", "8f", 0.1204, 0.3733, 0.5594], ["H", "8f", 0.1213, 0.3799, 0.022], ["H", "8f", 0.2206, 0.4535, 0.1102], ["H", "8f", 0.2187, 0.4444, 0.5209], ["S", "8f", 0.0121, 0.2049, 0.3835], ["S", "8f", 0.1899, 0.3128, 0.7775]], "relaxed_in": "r²SCAN+rVV10", "starting_structure": "a measured one from the Crystallography Open Database"}, "ground_state": {"method": "r²SCAN+rVV10", "program": "dft", "energy_above_hull_meV_per_atom": 158, "magnetic_order": "none"}, "notes_on_the_results": {"notes": ["The parameters are for atoms at rest. Velocities are for the γ ray of 77.3 keV. The splitting has the sign of eQVzz, for the ground level's tabulated quadrupole moment Q of +547 mb (Stone, IAEA, INDC(NDS)-0833, 2021). A site's number counts its element's sites in the structure's order.", "At Au1 the isomer shift comes out as +1.71 mm/s.", "At Au2 the isomer shift comes out as +1.68 mm/s.", "By Löwdin's projections in the DFT code, Au1's d orbitals hold 9.70 electrons, and dxy + dx²−y² − (dxz + dyz)/2 − dz² is +0.24, with z along the axis of Vzz; Au2's d orbitals hold 9.69 electrons, and dxy + dx²−y² − (dxz + dyz)/2 − dz² is +0.24, with z along the axis of Vzz. These counts move charge from anions to cations, so they compare only between sites with like neighbours, and to about 0.03 electron. A positive imbalance makes Vzz more positive, but uneven p orbitals, which aren't counted, often outweigh it.", "The isomer shift is against a source in Pt, from the density at the nucleus by a straight line that is fitted to the measured shifts of 12 sites. It misses those by nearly a fifth of their range, so the shift isn't given as a value."]}, "run_times": {"this_property": ["r²SCAN+rVV10 single point with electric field gradients (48 atoms, 72 k-points): 2.0 min on 4 vCPUs (Intel Xeon).", "r²SCAN+rVV10 single point (48 atoms, 72 k-points): 36 s on 16 vCPUs (Intel Xeon).", "Together these used 18 vCPU-minutes."]}}